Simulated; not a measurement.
{"formula": "TlLaCdSe3", "space_group": "Cmcm", "property": "electric field gradients and quadrupole couplings", "method": {"name": "r²SCAN+rVV10", "program": "dft", "known_error": "In our tests on 74 crystals, 83 quadrupole couplings of various elements lay typically 10% from the measured ones, and within 25% four times in five, though small ones can be far off."}, "notes": ["The gradients are for atoms at rest. Vzz is the tensor's principal value of largest size. A coupling is the size of eQVzz/h, for the isotope's tabulated quadrupole moment Q (Stone, IAEA, INDC(NDS)-0833, 2021). A site's number counts its element's sites in the structure's order.", "Spin–orbit coupling is left out, which can move the gradients at and beside Tl. In our tests it moved some heavy elements' by next to nothing, and Bi's in Bi₂Se₃ by over half.", "We haven't compared a gradient at Tl with measurement, so the known error doesn't cover it.", "The remaining notes are on the crystal's structure and ground state.", "The gap in r²SCAN+rVV10 is typically 20 to 30% too narrow, by our tests.", "With spin–orbit coupling a gap in r²SCAN+rVV10 is usually too narrow, so it needn't be nearer the real one than the gap without."], "values": {"sites": {"Tl": {"Vzz_1e21_V_per_m2": -3.93, "asymmetry": 0.62}, "La": {"Vzz_1e21_V_per_m2": 5.86, "asymmetry": 0.68, "Vzz_axis": "towards a neighbouring Se", "isotope": "139La", "quadrupole_coupling_size_MHz": 29.2, "highest_NQR_line_MHz": 5.95}, "Cd": {"Vzz_1e21_V_per_m2": -7.53, "asymmetry": 0.04}, "Se1": {"Vzz_1e21_V_per_m2": -14.7, "asymmetry": 0.71}, "Se2": {"Vzz_1e21_V_per_m2": 18.0, "asymmetry": 0.09}}}, "structure": {"cell": {"a": 4.387, "b": 14.115, "c": 11.514}, "sites": [["Tl", "4c", 0, 0.2497, 0.25], ["La", "4a", 0, 0, 0], ["Cd", "4c", 0, 0.5384, 0.25], ["Se", "4c", 0, 0.9256, 0.25], ["Se", "8f", 0, 0.3618, 0.5597]], "relaxed_in": "r²SCAN+rVV10", "starting_structure": "a calculated one from the Open Quantum Materials Database"}, "ground_state": {"method": "r²SCAN+rVV10", "program": "dft", "energy_above_hull_meV_per_atom": 43, "magnetic_order": "none"}, "run_times": {"this_property": ["r²SCAN+rVV10 single point with electric field gradients (12 atoms, 108 k-points): 34 s on 4 vCPUs (Intel Xeon)."]}}